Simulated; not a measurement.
{"molecule": "CuMe2", "what": "How dimethylcopper ionises, takes up an electron and breaks into ions, in the gas", "formula": "C2H6Cu", "ligands": {"Me": "methyl"}, "about": "Each species is calculated as one molecule in vacuum, in its lowest form found. Molecules are chosen to fill series, and some have never been made.", "series": ["The ions of MMe2, in the gas", "The ions of CuX2, in the gas", "Ions by the loss of Me from MMe2, in the gas", "Ions by the loss of X from CuX2, in the gas"], "method": {"program": "PySCF 2.15.1, with density fitting. Our own code converges most of its orbitals, by direct minimisation, moves the atoms, and does some of its sums in a faster order.", "structures": "Relaxed in ωB97X-D3(BJ) and def2-TZVP (def2-SVP on C and H past 12 atoms), with core potentials beyond Kr, and with diffuse s and p functions for an anion. Differences of its forces gave the harmonic vibrations. Hirshfeld's charges and spins rest on spherical, spin-restricted Hartree–Fock atoms in their ground configurations, with fractional fillings.", "search": "A neutral's shapes, conformers and spins were searched with the learned potential OrbMol-v2, and then with DFT. Each ion was relaxed in its likely spins, first in def2-SVP, from the neutral's structure, from forms that the potential proposed and, with up to 8 atoms, from stretched and bent ones. It's the lowest form that any start reached, even if its bonds changed. Other isomers weren't searched for, and may lie lower.", "energies": "Differences of single points on those structures, with all electrons and scalar relativity (X2C), in x2c-TZVPPall with diffuse s, p and d functions (on H, x2c-TZVPall with a diffuse s). Each electronic state is the lowest found in ωB97X-D3(BJ), and the other methods start from it. Open shells are unrestricted, and so is a singlet where that was found to lower it. The main method is ωB97M-V, whose VV10 term is added after convergence, and B2GP-PLYP is a double hybrid. Each species has the spin that is lowest in ωB97M-V, unless all three other functionals put another lower. PBE0, and r²SCAN more so, tend to spread a hole or an extra electron too widely, which makes such ions too stable. An anion counts only if it holds its electron, in ωB97M-V and at its own structure, since the energy of one that doesn't depends on the basis.", "CCSD(T)": "On BHandHLYP's determinant of the same state, in x2c-QZVPPall with diffuse s to f functions (on H, x2c-TZVPPall with diffuse s and p). The empty orbitals are cut to the natural ones with fillings over about 10⁻⁴, and MP2 adds the rest. The valence is correlated, with the outer core of groups 1 to 12 and the filled d shell of groups 13 and 14. It isn't extrapolated to a complete basis.", "shared_terms": "Every method's value includes the same spin–orbit shift, from two-component X2C with Boettger's screening, in a split-valence basis, with 30% exact and 70% non-collinear Slater exchange, whose spin part is scaled where a transition metal's spin would otherwise change. In tests that scaling itself lowered a state by up to 0.14 eV (2% of an ionisation energy), and which states had it isn't recorded. The shift can also miss much of a degenerate level's lowering, which matters most in small radicals of heavy metals. Adiabatic values and thresholds are for 0 K, with the same unscaled zero-point energies. Vertical ones have none. An affinity is positive where the anion lies below the neutral.", "neutrals_whose_search_was_refined_in_PBE0-D3(BJ)_in_dft": ["CuMe", "CH3"]}, "checks_against_measurements": ["On 24 measured vertical ionisation energies of transition metals' compounds (d⁰ and d¹⁰ halides and oxides, metallocenes and two carbonyls), ωB97M-V is off by a mean of 0.22 eV (2.3%), which passes the limit of 5% that was set beforehand, as do its trends. It had no case like this one, so this counts as unchecked.", "On 23 measured adiabatic ionisation energies of transition metals' compounds (small oxides, carbonyls, Cp compounds and three monofluorides), ωB97M-V is off by a mean of 0.22 eV (2.9%), which passes the limit of 5% that was set beforehand, as do its trends. It had no case like this one, so this counts as unchecked.", "On 36 measured adiabatic electron affinities of transition metals' compounds (mostly oxides and carbonyls, with only two halides), ωB97M-V is off by a mean of 0.20 eV (9.8%), which passes the limit of 12% that was set beforehand, as do its trends. It had no case like this one, so this counts as unchecked.", "On 14 measured vertical detachment energies (two thirds of them of metal halides' closed-shell anions), ωB97M-V is off by a mean of 0.13 eV (2.7%), but that is too few to judge. It gave no value for 1 more. Its mean signed error is -2.0%, and its largest is 0.22 eV. Its differences between related molecules are 17% off, and 5 of the 5 that are clearly not zero have the right sign. The other methods' mean errors are PBE0-D3(BJ) 11.1% on 14, r²SCAN-D4 15.0% on 14, B2GP-PLYP-D3(BJ) 5.4% on 14, CCSD(T) 1.2% on 14.", "On 16 measured thresholds of dissociative ionisation (of halomethanes, three hydrides and three carbonyls), ωB97M-V is off by a mean of 0.25 eV (2.1%), which passes the limit of 3% that was set beforehand, as do its trends. It had no case like this one, so this counts as unchecked.", "Vertical affinities and the other thresholds have no check of their own."], "check_of_the_search": "120 of these molecules, of up to 25 atoms, were drawn at random and calculated again from other starts, with twice the search. Of 63 main-group ones, 59 kept their ionisation energies and adiabatic affinity within 0.05 eV (about 0.5% of an ionisation energy), and in 1 a value changed by over 0.2 eV or only one search found the ion. Of 57 with a transition metal, 54 kept their ionisation energies and adiabatic affinity within 0.05 eV (about 0.5% of an ionisation energy), and in none a value changed by over 0.2 eV or only one search found the ion.", "check_in_a_second_code": "Psi4 1.11 repeated ωB97M-V's single points for 56 small molecules drawn at random, from its own first guess and with no search for the electronic state. Of 99 adiabatic ionisation energies and affinities, 88 agree within 0.02 eV (about 0.2% of an ionisation energy, or 1% of an affinity), and 9 differ by over 0.1 eV. In 8 of those Psi4's total energies are the higher, as they would be if it stopped in a higher state. The median difference is 0.3 meV. ", "doubts": ["Some of these results are doubtful; see the notes after them."], "ionisation": {"vertical_ionisation_energy": {"eV": {"ωB97M-V": 8.52, "PBE0-D3(BJ)": 8.45, "r²SCAN-D4": 8.32, "B2GP-PLYP-D3(BJ)": 7.89, "CCSD(T)": 8.3}, "agreement": "They agree on its sign, and span 0.63 eV (7% of ωB97M-V's).", "of_which_eV": {"spin–orbit": 0.0}}, "adiabatic_ionisation_energy": {"the_ion_is": "rearranged", "eV": {"ωB97M-V": 6.33, "PBE0-D3(BJ)": 6.51, "r²SCAN-D4": 7.1, "B2GP-PLYP-D3(BJ)": 5.74, "CCSD(T)": 6.26}, "agreement": "They agree on its sign, and span 1.36 eV (21% of ωB97M-V's).", "of_which_eV": {"zero-point": 0.16, "spin–orbit": 0.0}}, "the_ion's_relaxation_from_the_neutral's_structure_in_ωB97M-V_eV": -2.35, "the_orbital_that_is_emptied_in_ωB97M-V": {"percent_on": {"C 2p": 68, "Cu 3d": 20, "C 2s": 5, "beyond the free atoms' filled and partly filled shells": 4}, "rms_radius_Å": 1.7, "note": "One of the two states is a broken-symmetry singlet, which can make this orbital too local.", "without_that_electron_it_is_a": "singlet"}, "notes": ["CuMe2⁺ has 1 new C–C contact at a bonding distance (1.55 Å).", "A spectrum is unlikely to show the adiabatic value, since that form is so unlike the neutral, and a barrier may lie between them.", "In the search's def2-SVP, the lowest form with the neutral's bonds is a triplet 2.7 eV higher, which may not be a minimum."]}, "attachment": {"vertical_electron_affinity": {"eV": {"ωB97M-V": 1.31, "PBE0-D3(BJ)": 1.14, "r²SCAN-D4": 1.07, "B2GP-PLYP-D3(BJ)": 2.13, "CCSD(T)": 1.52}, "agreement": "They agree on its sign, and span 1.06 eV (81% of ωB97M-V's).", "of_which_eV": {"spin–orbit": 0.0}}, "adiabatic_electron_affinity": {"eV": {"ωB97M-V": 2.27, "PBE0-D3(BJ)": 2.1, "r²SCAN-D4": 2.02, "B2GP-PLYP-D3(BJ)": 3.07, "CCSD(T)": 2.53}, "agreement": "They agree on its sign, and span 1.05 eV (46% of ωB97M-V's).", "of_which_eV": {"zero-point": 0.05, "spin–orbit": 0.0}}, "anion's_vertical_detachment_energy": {"eV": {"ωB97M-V": 2.49, "PBE0-D3(BJ)": 2.37, "r²SCAN-D4": 2.5, "B2GP-PLYP-D3(BJ)": 3.18, "CCSD(T)": 2.72}, "agreement": "They agree on its sign, and span 0.81 eV (33% of ωB97M-V's).", "of_which_eV": {"spin–orbit": -0.01}}, "the_ion's_relaxation_from_the_neutral's_structure_in_ωB97M-V_eV": -0.91, "the_extra_electron's_orbital_in_the_relaxed_anion_in_ωB97M-V": {"percent_on": {"Cu 3d": 61, "Cu 4s": 25, "C 2p": 13}, "rms_radius_Å": 1.3, "without_that_electron_it_is_a": "doublet"}}, "breaking": {"a_threshold_is": "The least energy that an electron has to bring, for two parts at rest in their lowest forms. An ion can appear later than that, since no barrier or rate of breaking is calculated, and attachment happens only at the molecule's resonances, which aren't calculated either. A negative threshold means that the step gives out energy. To break a bond into neutrals or an ion pair, an electron usually has to excite the molecule first, which can take several eV more than the energy given. Only the breaks that are listed were calculated, and another, such as one within a ligand or the loss of H2 or HX, may need less.", "breaks": [{"parts": [{"species": "CuMe", "name": "methylcopper", "spins": {"CuMe": "singlet", "CuMe⁺": "doublet", "CuMe⁻": "doublet"}, "in_ωB97M-V_eV": {"adiabatic ionisation energy": 8.58, "adiabatic electron affinity": 0.31}}, {"species": "CH3", "name": "methyl radical", "spins": {"CH3": "doublet", "CH3⁺": "singlet", "CH3⁻": "singlet"}, "in_ωB97M-V_eV": {"adiabatic ionisation energy": 9.74, "adiabatic electron affinity": 0.05}}], "thresholds": [{"bond dissociation energy at 0 K": "CuMe2 → CuMe + CH3", "eV": {"ωB97M-V": 1.21, "PBE0-D3(BJ)": 1.27, "r²SCAN-D4": 1.41, "B2GP-PLYP-D3(BJ)": 0.41, "CCSD(T)": 1.1}, "agreement": "They agree on its sign, and span 1.00 eV (83% of ωB97M-V's).", "of_which_eV": {"zero-point": -0.13, "spin–orbit": 0.0}}, {"dissociative ionisation": "e⁻ + CuMe2 → CuMe⁺ + CH3 + 2 e⁻", "eV": {"ωB97M-V": 9.79, "PBE0-D3(BJ)": 9.83, "r²SCAN-D4": 10.04, "B2GP-PLYP-D3(BJ)": 9.1, "CCSD(T)": 9.75}, "agreement": "They agree on its sign, and span 0.94 eV (10% of ωB97M-V's).", "of_which_eV": {"zero-point": -0.17, "spin–orbit": 0.0}, "dissociation_energy_of_CuMe2⁺_into_these_in_ωB97M-V_eV": 3.46}, {"dissociative ionisation": "e⁻ + CuMe2 → CuMe + CH3⁺ + 2 e⁻", "eV": {"ωB97M-V": 10.94, "PBE0-D3(BJ)": 11.26, "r²SCAN-D4": 11.56, "B2GP-PLYP-D3(BJ)": 10.18, "CCSD(T)": 10.91}, "agreement": "They agree on its sign, and span 1.38 eV (13% of ωB97M-V's).", "of_which_eV": {"zero-point": -0.08, "spin–orbit": 0.0}, "dissociation_energy_of_CuMe2⁺_into_these_in_ωB97M-V_eV": 4.61}, {"dissociative attachment": "e⁻ + CuMe2 → CuMe⁻ + CH3", "eV": {"ωB97M-V": 0.89, "PBE0-D3(BJ)": 0.83, "r²SCAN-D4": 0.89, "B2GP-PLYP-D3(BJ)": 0.07, "CCSD(T)": 0.71}, "agreement": "They agree on its sign, and span 0.82 eV (92% of ωB97M-V's).", "of_which_eV": {"zero-point": -0.16, "spin–orbit": 0.0}, "dissociation_energy_of_CuMe2⁻_into_these_in_ωB97M-V_eV": 3.17}, {"dissociative attachment": "e⁻ + CuMe2 → CuMe + CH3⁻", "eV": {"ωB97M-V": 1.15, "PBE0-D3(BJ)": 1.34, "r²SCAN-D4": 1.54, "B2GP-PLYP-D3(BJ)": 0.46, "CCSD(T)": 1.05}, "agreement": "They agree on its sign, and span 1.08 eV (94% of ωB97M-V's).", "of_which_eV": {"zero-point": -0.16, "spin–orbit": 0.0}, "dissociation_energy_of_CuMe2⁻_into_these_in_ωB97M-V_eV": 3.43}, {"ion pair": "e⁻ + CuMe2 → CuMe⁺ + CH3⁻ + e⁻", "eV": {"ωB97M-V": 9.74, "PBE0-D3(BJ)": 9.9, "r²SCAN-D4": 10.17, "B2GP-PLYP-D3(BJ)": 9.15, "CCSD(T)": 9.7}, "agreement": "They agree on its sign, and span 1.02 eV (10% of ωB97M-V's).", "of_which_eV": {"zero-point": -0.2, "spin–orbit": 0.0}}]}], "notes": ["In ωB97M-V the lowest dissociative ionisation here is e⁻ + CuMe2 → CuMe⁺ + CH3 + 2 e⁻, at 9.79 eV. It's the lowest in the other methods too.", "In ωB97M-V the lowest dissociative attachment here is e⁻ + CuMe2 → CuMe⁻ + CH3, at 0.89 eV. It's the lowest in the other methods too."]}, "structures": [{"species": "CuMe2", "spin": "doublet", "⟨S²⟩_in_ωB97M-V": 0.76, "starts_relaxed": {"by the learned potential": 16, "by DFT": 1}, "in_ωB97X-D3(BJ)": {"parts": [{"part": "Cu", "count": 1, "Hirshfeld_charge_e": 0.44, "Hirshfeld_spin": 0.44}, {"part": "Me", "count": 2, "distances_Å": {"Cu–C": 1.938}, "Hirshfeld_charge_e": -0.22, "Hirshfeld_spin": 0.28}], "angles_degrees": {"C–Cu–C": [130]}, "zero_point_energy_eV": 1.887, "atoms_Å": "Cu 0.000 0.000 0.000; C -0.090 1.882 -0.454; H 0.514 2.451 0.254; H -1.129 2.209 -0.424; H 0.314 1.982 -1.467; C -0.533 -0.906 1.629; H 0.053 -0.519 2.462; H -0.329 -1.972 1.479; H -1.598 -0.743 1.797"}}, {"species": "CuMe2⁺", "spin": "singlet", "spins_relaxed": ["singlet", "triplet"], "starts_relaxed": {"by the learned potential": 22, "by DFT": 3}, "in_ωB97X-D3(BJ)": {"parts": [{"part": "Cu", "count": 1, "Hirshfeld_charge_e": 0.75}, {"part": "Me", "count": 2, "distances_Å": {"Cu–C": 2.281}, "Hirshfeld_charge_e": 0.12}], "angles_degrees": {"C–Cu–C": [40]}, "zero_point_energy_eV": 2.046, "atoms_Å": "Cu 0.000 0.000 0.000; C -0.650 1.901 1.080; H 0.326 2.343 1.282; H -1.411 2.659 1.270; H -0.755 1.771 -0.031; C -0.935 0.663 1.963; H -0.833 0.940 3.012; H -0.203 -0.188 1.900; H -1.941 0.265 1.817"}}, {"species": "CuMe2⁻", "spin": "singlet", "spins_relaxed": ["singlet", "triplet"], "starts_relaxed": {"by the learned potential": 18, "by DFT": 3}, "in_ωB97X-D3(BJ)": {"parts": [{"part": "Cu", "count": 1, "Hirshfeld_charge_e": 0.1}, {"part": "Me", "count": 2, "distances_Å": {"Cu–C": 1.973}, "Hirshfeld_charge_e": -0.55}], "angles_degrees": {"C–Cu–C": [180]}, "zero_point_energy_eV": 1.832, "atoms_Å": "Cu 0.000 0.000 0.000; C 0.250 1.570 -1.168; H 0.929 2.319 -0.726; H -0.697 2.095 -1.377; H 0.680 1.302 -2.147; C -0.256 -1.569 1.168; H 0.329 -1.499 2.101; H 0.049 -2.510 0.681; H -1.308 -1.702 1.471"}}], "notes_on_the_results": {"doubts": ["The double hybrid lies 0.82 eV outside the other functionals' range for the vertical electron affinity (and over 0.6 eV for the anion's vertical detachment energy, the adiabatic electron affinity and 5 thresholds). Either side may be wrong, as where one determinant describes a species badly.", "In ωB97M-V, CuMe2⁺ at the neutral's structure is a mixture of spins (⟨S²⟩ is 0.38, against 0.00 for a pure singlet), and no energy is corrected for that."]}, "run_times": ["search over shapes, conformers and spins, with the learned potential OrbMol-v2 (9 atoms): 12 s on 4 vCPUs (AMD EPYC).", "ωB97X-D3(BJ) relaxations of a neutral species, with its vibrations, and its single points in four functionals and with spin–orbit coupling, and its ions at that structure, its Hartree–Fock orbitals and its dipole in small fields, in PySCF, 3 runs (4 to 9 atoms): 35 to 549 s each on 4 vCPUs (AMD EPYC).", "CCSD(T) in a quadruple-zeta basis, in PySCF, 6 runs (9 atoms): 63 to 343 s each on 16 vCPUs (AMD EPYC).", "search over the ions' shapes, conformers and spins, with the learned potential OrbMol-v2, 3 runs (4 to 9 atoms): 13 to 24 s each on 4 vCPUs (AMD EPYC).", "ωB97X-D3(BJ) relaxations of a cation, with its vibrations, and its single points in four functionals and with spin–orbit coupling, in PySCF, 3 runs (4 to 9 atoms): 17 to 337 s each on 4 vCPUs (AMD EPYC, Intel Xeon).", "ωB97X-D3(BJ) relaxations of an anion, with its vibrations, and its single points in four functionals and with spin–orbit coupling, in PySCF, 3 runs (4 to 9 atoms): 29 to 306 s each on 4 vCPUs (AMD EPYC).", "CCSD(T) in a quadruple-zeta basis, in PySCF, 3 runs (5 atoms): 86 to 195 s each on 8 vCPUs (AMD EPYC, Intel Xeon).", "CCSD(T) in a quadruple-zeta basis, in PySCF, 3 runs (4 atoms): 9 to 14 s each on 4 vCPUs (AMD EPYC).", "a repeat of two charges' ωB97M-V single points, for the orbital between them, in PySCF (9 atoms): 53 s on 4 vCPUs (Intel Xeon)."]}